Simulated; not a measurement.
{"formula": "CuFe2S4", "space_group": "R3m", "property": "magnetic ground state among collinear orders", "method": {"name": "r²SCAN", "program": "dft", "known_error": "On insulators without a U in our tests, it told rightly whether a magnet has a net moment or is an antiferromagnet in 124 of 135, missed measured ordered moments by 0.4 μB on average, and gave an order to 9 of 22 that really have none. Its competing phases and elements may have used any of our builds. Put on one zero, their energies agreed within 0.13 meV per atom in nine of ten, but about one magnetic run in fifty ended in another state."}, "notes": ["The moments are spins alone, and a site's is that within a sphere whose radius is about 0.4 of its atom's shortest bond.", "A label such as Fe2 counts that element's sites, in the structure's order.", "r²SCAN's large moments can open a gap in a chalcogenide or pnictide of Fe, Co or Ni that is really a metal, as FeSe is, though a real gap may also be over twice as wide."], "caution": "Some of these results are doubtful; see the notes after them.", "structure": {"cell": {"a": 6.756, "c": 16.516}, "sites": [["Cu", "3a", 0, 0, 0], ["Cu", "3a", 0, 0, 0.2498], ["Fe", "3a", 0, 0, 0.6143], ["Fe", "9b", 0.166, 0.834, 0.4578], ["S", "3a", 0, 0, 0.3841], ["S", "3a", 0, 0, 0.8641], ["S", "9b", 0.15, 0.85, 0.7077], ["S", "9b", 0.1768, 0.8232, 0.2008]], "relaxed_in": "r²SCAN", "starting_structure": "a calculated one from the Alexandria database"}, "values": {"magnetic_order": "antiferromagnetic", "kind_of_order_is_decided_in_this_method": true, "net_moment_μB_per_formula_unit": 0.0, "site_moments_μB": {"Fe2": [1.52, -1.52], "Fe1": [1.79, -1.79], "S2": [0.04, -0.04]}, "list_of_orders": [{"order": "parallel spins", "energy_meV_per_magnetic_atom": 0}, {"order": "the ground state's order (spins opposed in 1/4 of the Fe–Fe pairs at 3.38 Å and half at 5.85 Å)", "energy_meV_per_magnetic_atom": 11.6}, {"order": "spins opposed in 1/3 of the Fe–Fe pairs at 3.38 Å and 2/3 at 5.85 Å", "energy_meV_per_magnetic_atom": 17.9}, {"order": "spins opposed in 2/3 of the Fe–Fe pairs at 3.38 Å and 2/3 at 5.85 Å", "energy_meV_per_magnetic_atom": 21}]}, "ground_state": {"method": "r²SCAN", "program": "dft", "energy_above_hull_meV_per_atom": 88}, "notes_on_the_results": {"notes": ["By their coarse meshes of k-points, the list's energies can be several meV off.", "The crystal's relaxation began in space group Fd-3m with 14 atoms in the primitive cell, and didn't keep that symmetry.", "Spins are parallel out to 3.39 Å, and opposed in all of the Fe1–Fe2 pairs at 3.52 Å. The spins form (001) layers 2.6 to 2.9 Å apart, two up and two down. In the usual cubic axes of the undistorted crystal, they are (111) layers.", "This is the lowest state found from ten collinear starts. The list's distances and energies, per Fe, are from rougher runs with fewer k-points, on the structure relaxed from parallel spins. With the two compared states relaxed and with the full k-points, this state lies 12.1 meV per Fe below parallel spins. The list leaves out further states, from +54 up.", "This order ends lower than in the list, after a relaxation that shifts atoms by up to 0.13 Å."]}}